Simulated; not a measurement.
{"series": "Ions by the loss of Cl from TiCl(NH2)ₙ, in the gas", "what_changes": "the number of NH2 ligands, n", "about": "These values are gathered from the members' own records, and the series may have further members that aren't given here. A pair of members is compared in the methods that have both. The methods disagree on it if two put it in opposite orders, each by more than any stated margin, and it's otherwise too close to tell if one is within that margin. Signs are counted likewise. A percentage is null where the mean size is within the margin. Agreement between methods doesn't show that they're right.", "quantities": [{"quantity": "the threshold at 0 K of dissociative attachment, with the electron on what is lost, in eV", "methods_and_checks": ["A threshold is the least energy that an electron has to bring for the parts at rest, with no barrier or resonance calculated, and a negative one means that the step gives out energy. Single points in PySCF, in a triple-zeta basis with diffuse functions (quadruple zeta for CCSD(T)), on ωB97X-D3(BJ) structures, with a shared spin–orbit shift and, unless the value is vertical, zero-point energy. A member may never have been made. Each ion has the lowest form that any start reached. Other isomers weren't searched for, and may lie lower. Thresholds of attachment aren't checked against measurements."], "members": [{"member": "e⁻ + TiCl → Ti + Cl⁻", "note": "The methods disagree on the spin of Ti: the quintet is lower in r²SCAN-D4, by up to 0.37 eV. The relaxed Ti is taken as the triplet in every method.", "ωB97M-V": 0.75, "PBE0-D3(BJ)": 1.18, "r²SCAN-D4": 1.58, "B2GP-PLYP-D3(BJ)": 0.77, "CCSD(T)": 0.7}, {"member": "e⁻ + TiCl(NH2) → Ti(NH2) + Cl⁻", "ωB97M-V": 1.5, "PBE0-D3(BJ)": 1.47, "r²SCAN-D4": 1.52, "B2GP-PLYP-D3(BJ)": 1.59, "CCSD(T)": 1.65}, {"member": "e⁻ + TiCl(NH2)2 → Ti(NH2)2 + Cl⁻", "ωB97M-V": 1.44, "PBE0-D3(BJ)": 1.48, "r²SCAN-D4": 1.55, "B2GP-PLYP-D3(BJ)": 1.55, "CCSD(T)": 1.63}, {"member": "e⁻ + TiCl(NH2)3 → Ti(NH2)3 + Cl⁻", "ωB97M-V": 0.79, "PBE0-D3(BJ)": 0.95, "r²SCAN-D4": 1.16, "B2GP-PLYP-D3(BJ)": 1.12, "CCSD(T)": 1.11}], "agreement": {"margin": 0.05, "all methods": {"on_each_member's_sign": {"agree": 4, "disagree": 0}, "on_each_pair's_order": {"agree": 2, "disagree": 2, "too_close_to_tell": 2}}, "PBE0-D3(BJ) against ωB97M-V": {"on_each_member's_sign": {"agree": 4, "disagree": 0}, "on_each_pair's_order": {"agree": 4, "disagree": 0, "too_close_to_tell": 2}, "mean_difference": 0.15, "mean_absolute_difference_as_percent_of_the_mean_size": 14.7, "mean_absolute_difference_in_changes_between_members_as_percent_of_their_mean_size": 51.7}, "r²SCAN-D4 against ωB97M-V": {"on_each_member's_sign": {"agree": 4, "disagree": 0}, "on_each_pair's_order": {"agree": 2, "disagree": 1, "too_close_to_tell": 3}, "mean_difference": 0.333, "mean_absolute_difference_as_percent_of_the_mean_size": 29.7, "mean_absolute_difference_in_changes_between_members_as_percent_of_their_mean_size": 92.8}, "B2GP-PLYP-D3(BJ) against ωB97M-V": {"on_each_member's_sign": {"agree": 4, "disagree": 0}, "on_each_pair's_order": {"agree": 4, "disagree": 0, "too_close_to_tell": 2}, "mean_difference": 0.138, "mean_absolute_difference_as_percent_of_the_mean_size": 12.3, "mean_absolute_difference_in_changes_between_members_as_percent_of_their_mean_size": 32.8}, "CCSD(T) against ωB97M-V": {"on_each_member's_sign": {"agree": 4, "disagree": 0}, "on_each_pair's_order": {"agree": 4, "disagree": 0, "too_close_to_tell": 2}, "mean_difference": 0.152, "mean_absolute_difference_as_percent_of_the_mean_size": 15.8, "mean_absolute_difference_in_changes_between_members_as_percent_of_their_mean_size": 39.7}}}, {"quantity": "the threshold at 0 K of dissociative ionisation, in eV", "methods_and_checks": ["A threshold is the least energy that an electron has to bring for the parts at rest, with no barrier or resonance calculated, and a negative one means that the step gives out energy. Single points in PySCF, in a triple-zeta basis with diffuse functions (quadruple zeta for CCSD(T)), on ωB97X-D3(BJ) structures, with a shared spin–orbit shift and, unless the value is vertical, zero-point energy. A member may never have been made. Each ion has the lowest form that any start reached. Other isomers weren't searched for, and may lie lower. The check that follows covers only the members that are marked as within it. On 16 measured thresholds of dissociative ionisation (of halomethanes, three hydrides and three carbonyls), ωB97M-V is off by a mean of 0.25 eV (2.1%), which passes the limit of 3% that was set beforehand, as do its trends."], "members": [{"member": "e⁻ + TiCl → Ti⁺ + Cl + 2 e⁻", "note": "ωB97M-V is 0.38 eV from CCSD(T) for this value, so the main value is unsure.", "ωB97M-V": 10.93, "PBE0-D3(BJ)": 11.12, "r²SCAN-D4": 11.27, "B2GP-PLYP-D3(BJ)": 11.09, "CCSD(T)": 11.31}, {"member": "e⁻ + TiCl(NH2) → Ti(NH2)⁺ + Cl + 2 e⁻", "ωB97M-V": 11.25, "PBE0-D3(BJ)": 11.29, "r²SCAN-D4": 11.49, "B2GP-PLYP-D3(BJ)": 11.32, "CCSD(T)": 11.46}, {"member": "e⁻ + TiCl(NH2)2 → Ti(NH2)2⁺ + Cl + 2 e⁻", "ωB97M-V": 11.35, "PBE0-D3(BJ)": 11.34, "r²SCAN-D4": 11.48, "B2GP-PLYP-D3(BJ)": 11.4, "CCSD(T)": 11.54}, {"member": "e⁻ + TiCl(NH2)3 → Ti(NH2)3⁺ + Cl + 2 e⁻", "ωB97M-V": 10.87, "PBE0-D3(BJ)": 10.83, "r²SCAN-D4": 10.91, "B2GP-PLYP-D3(BJ)": 10.89, "CCSD(T)": 11.02}], "agreement": {"margin": 0.05, "all methods": {"on_each_member's_sign": {"agree": 4, "disagree": 0}, "on_each_pair's_order": {"agree": 5, "disagree": 0, "too_close_to_tell": 1}}, "PBE0-D3(BJ) against ωB97M-V": {"on_each_member's_sign": {"agree": 4, "disagree": 0}, "on_each_pair's_order": {"agree": 5, "disagree": 0, "too_close_to_tell": 1}, "mean_difference": 0.045, "mean_absolute_difference_as_percent_of_the_mean_size": 0.6, "mean_absolute_difference_in_changes_between_members_as_percent_of_their_mean_size": 42.0}, "r²SCAN-D4 against ωB97M-V": {"on_each_member's_sign": {"agree": 4, "disagree": 0}, "on_each_pair's_order": {"agree": 5, "disagree": 0, "too_close_to_tell": 1}, "mean_difference": 0.188, "mean_absolute_difference_as_percent_of_the_mean_size": 1.7, "mean_absolute_difference_in_changes_between_members_as_percent_of_their_mean_size": 57.4}, "B2GP-PLYP-D3(BJ) against ωB97M-V": {"on_each_member's_sign": {"agree": 4, "disagree": 0}, "on_each_pair's_order": {"agree": 6, "disagree": 0}, "mean_difference": 0.075, "mean_absolute_difference_as_percent_of_the_mean_size": 0.7, "mean_absolute_difference_in_changes_between_members_as_percent_of_their_mean_size": 25.0}, "CCSD(T) against ωB97M-V": {"on_each_member's_sign": {"agree": 4, "disagree": 0}, "on_each_pair's_order": {"agree": 6, "disagree": 0}, "mean_difference": 0.233, "mean_absolute_difference_as_percent_of_the_mean_size": 2.1, "mean_absolute_difference_in_changes_between_members_as_percent_of_their_mean_size": 40.3}}}, {"quantity": "the threshold at 0 K of dissociative attachment, with the electron on what remains, in eV", "methods_and_checks": ["A threshold is the least energy that an electron has to bring for the parts at rest, with no barrier or resonance calculated, and a negative one means that the step gives out energy. Single points in PySCF, in a triple-zeta basis with diffuse functions (quadruple zeta for CCSD(T)), on ωB97X-D3(BJ) structures, with a shared spin–orbit shift and, unless the value is vertical, zero-point energy. A member may never have been made. Each ion has the lowest form that any start reached. Other isomers weren't searched for, and may lie lower. Thresholds of attachment aren't checked against measurements."], "members": [{"member": "e⁻ + TiCl → Ti⁻ + Cl", "ωB97M-V": 4.27, "PBE0-D3(BJ)": 4.32, "r²SCAN-D4": 4.32, "B2GP-PLYP-D3(BJ)": 4.39, "CCSD(T)": 4.33}, {"member": "e⁻ + TiCl(NH2) → Ti(NH2)⁻ + Cl", "ωB97M-V": 4.36, "PBE0-D3(BJ)": 4.44, "r²SCAN-D4": 4.61, "B2GP-PLYP-D3(BJ)": 4.42, "CCSD(T)": 4.31}, {"member": "e⁻ + TiCl(NH2)2 → Ti(NH2)2⁻ + Cl", "note": "In the reference determinant of CCSD(T), Ti(NH2)2⁻ is a mixture of spins (⟨S²⟩ is 1.18, against 0.75 for a pure doublet), which makes CCSD(T) and B2GP-PLYP-D3(BJ) less sure.", "ωB97M-V": 4.61, "PBE0-D3(BJ)": 4.68, "r²SCAN-D4": 4.85, "B2GP-PLYP-D3(BJ)": 4.77, "CCSD(T)": 4.62}, {"member": "e⁻ + TiCl(NH2)3 → Ti(NH2)3⁻ + Cl", "note": "The methods disagree on the spin of Ti(NH2)3⁻: the triplet is lower in PBE0-D3(BJ) and B2GP-PLYP-D3(BJ), by up to 0.10 eV. The relaxed Ti(NH2)3⁻ is taken as the singlet in every method. In ωB97M-V, Ti(NH2)3⁻ is a mixture of spins (⟨S²⟩ is 0.34, against 0.00 for a pure singlet), and no energy is corrected for that.", "ωB97M-V": 4.52, "PBE0-D3(BJ)": 4.68, "r²SCAN-D4": 4.87, "B2GP-PLYP-D3(BJ)": 4.85, "CCSD(T)": 4.69}], "agreement": {"margin": 0.05, "all methods": {"on_each_member's_sign": {"agree": 4, "disagree": 0}, "on_each_pair's_order": {"agree": 4, "disagree": 1, "too_close_to_tell": 1}}, "PBE0-D3(BJ) against ωB97M-V": {"on_each_member's_sign": {"agree": 4, "disagree": 0}, "on_each_pair's_order": {"agree": 5, "disagree": 0, "too_close_to_tell": 1}, "mean_difference": 0.09, "mean_absolute_difference_as_percent_of_the_mean_size": 2.0, "mean_absolute_difference_in_changes_between_members_as_percent_of_their_mean_size": 28.8}, "r²SCAN-D4 against ωB97M-V": {"on_each_member's_sign": {"agree": 4, "disagree": 0}, "on_each_pair's_order": {"agree": 5, "disagree": 0, "too_close_to_tell": 1}, "mean_difference": 0.223, "mean_absolute_difference_as_percent_of_the_mean_size": 5.0, "mean_absolute_difference_in_changes_between_members_as_percent_of_their_mean_size": 77.1}, "B2GP-PLYP-D3(BJ) against ωB97M-V": {"on_each_member's_sign": {"agree": 4, "disagree": 0}, "on_each_pair's_order": {"agree": 4, "disagree": 1, "too_close_to_tell": 1}, "mean_difference": 0.167, "mean_absolute_difference_as_percent_of_the_mean_size": 3.8, "mean_absolute_difference_in_changes_between_members_as_percent_of_their_mean_size": 72.0}, "CCSD(T) against ωB97M-V": {"on_each_member's_sign": {"agree": 4, "disagree": 0}, "on_each_pair's_order": {"agree": 4, "disagree": 1, "too_close_to_tell": 1}, "mean_difference": 0.0475, "mean_absolute_difference_as_percent_of_the_mean_size": 1.6, "mean_absolute_difference_in_changes_between_members_as_percent_of_their_mean_size": 60.2}}}]}